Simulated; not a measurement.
{"formula": "BiNbO4", "space_group": "P-1", "property": "Seebeck coefficient against doping and temperature", "of": {"carriers": "holes"}, "method": {"name": "Boltzmann equation at a constant relaxation time, on r²SCAN's bands with spin–orbit coupling", "program": "The DFT code and BoltzTraP2 26.3.1"}, "notes": ["BoltzTraP2 interpolated the bands from 269 k-points that symmetry leaves distinct, and misses further points near the edges by about 1 meV.", "Each mass is that of one parabolic band with as many holes and the same conductivity or Seebeck coefficient.", "While one sign of carrier conducts, the coefficient depends on how the relaxation time changes with energy, and not on its length. The second set of values has scattering in proportion to the density of states, which in doped crystals missed measurements by more, nearly always falling short, and sometimes had the wrong sign.", "The highest power factor is sought among the dopings of 10¹⁷ to 10²¹ per cm³ that give the coefficient the carriers' own sign, and leave the Fermi level within 0.5 eV of the gap.", "Doping only moves the Fermi level in the static crystal's bands, which is crude at 10²¹ per cm³. Phonon drag and polarons are left out, and whether the crystal can be so doped or so heated isn't calculated.", "The remaining notes are on the crystal's structure and ground state.", "A real form can lie above another if it is made at high pressure or temperature. DFT can also misrank two forms, as r²SCAN puts rutile above anatase, and hcp Co above bcc.", "With spin–orbit coupling a gap in r²SCAN is usually too narrow, so it needn't be nearer the real one than the gap without."], "caution": "Some of these results are doubtful; see the notes after them.", "structure": {"cell": {"a": 5.543, "b": 7.651, "c": 7.973, "alpha": 77.79, "beta": 89.74, "gamma": 92.86}, "sites": [["Bi", "2i", 0.2169, 0.1667, 0.1264], ["Bi", "2i", 0.2651, 0.1219, 0.6282], ["Nb", "2i", 0.255, 0.6747, 0.1779], ["Nb", "2i", 0.2768, 0.6554, 0.6783], ["O", "2i", 0.0386, 0.8442, 0.6472], ["O", "2i", 0.0626, 0.4534, 0.7177], ["O", "2i", 0.0586, 0.894, 0.1765], ["O", "2i", 0.2011, 0.6704, 0.9515], ["O", "2i", 0.3434, 0.6808, 0.4472], ["O", "2i", 0.4209, 0.448, 0.2286], ["O", "2i", 0.4599, 0.1701, 0.8612], ["O", "2i", 0.4943, 0.104, 0.3219]], "relaxed_in": "r²SCAN", "starting_structure": "a measured one from the Crystallography Open Database"}, "values": {"net_doping_per_cm3": [1e+18, 1e+19, 1e+20, 1e+21], "seebeck_coefficient_microvolt_per_K": {"300 K": [602, 404, 207, 41], "600 K": [664, 465, 268, 80], "900 K": [703, 504, 307, 115]}, "seebeck_coefficient_with_scattering_by_density_of_states_microvolt_per_K": {"300 K": [583, 385, 189, 8], "600 K": [636, 437, 238, 37], "900 K": [668, 470, 271, 70]}, "seebeck_coefficient_by_axis_microvolt_per_K": {"best conducting": {"300 K": [602, 404, 208, 39], "600 K": [662, 463, 265, 74], "900 K": [698, 499, 301, 107]}, "second": {"300 K": [601, 403, 206, 37], "600 K": [660, 461, 263, 73], "900 K": [698, 500, 302, 110]}, "third": {"300 K": [612, 414, 221, 117], "600 K": [740, 542, 349, 180], "900 K": [795, 597, 399, 204]}}, "conductivity_over_relaxation_time_1e18_per_ohm_m_s": {"300 K": [0.017, 0.17, 1.7, 12], "600 K": [0.014, 0.14, 1.3, 9.8], "900 K": [0.01, 0.1, 1.0, 7.6]}, "conductivity_over_relaxation_time_by_axis_1e18_per_ohm_m_s": {"best conducting": {"300 K": [0.033, 0.32, 3.2, 23], "600 K": [0.026, 0.26, 2.5, 18], "900 K": [0.019, 0.19, 1.9, 14]}, "second": {"300 K": [0.018, 0.18, 1.7, 12], "600 K": [0.014, 0.14, 1.4, 9.5], "900 K": [0.01, 0.1, 1.0, 7.3]}, "third": {"300 K": [0.0012, 0.012, 0.12, 1.4], "600 K": [0.0014, 0.014, 0.14, 1.7], "900 K": [0.0016, 0.016, 0.16, 1.7]}}, "fermi_level_below_the_valence_band_top_eV": {"300 K": [-0.13, -0.07, 0.0, 0.14], "600 K": [-0.3, -0.18, -0.06, 0.11], "900 K": [-0.5, -0.32, -0.14, 0.08]}, "conductivity_mass_in_electron_masses": {"300 K": [1.6, 1.6, 1.7, 2.3], "600 K": [2.0, 2.0, 2.1, 2.9], "900 K": [2.7, 2.7, 2.8, 3.7]}, "seebeck_mass_in_electron_masses": {"300 K": [2.3, 2.3, 2.2, 1.4], "600 K": [1.9, 1.9, 1.8, 1.4], "900 K": [1.7, 1.7, 1.7, 1.4]}, "highest_power_factor_over_relaxation_time_1e10_W_per_m_K2_s": {"300 K": 7.4, "600 K": 12, "900 K": 13}, "doping_at_that_power_factor_per_cm3": {"300 K": 2e+20, "600 K": 3e+20, "900 K": 4e+20}, "seebeck_coefficient_at_that_power_factor_microvolt_per_K": {"300 K": 172, "600 K": 183, "900 K": 190}, "gap_of_these_bands_eV": 2.94}, "ground_state": {"method": "r²SCAN", "program": "dft", "energy_above_hull_meV_per_atom": 8, "magnetic_order": "none"}, "notes_on_the_results": {"notes": ["The bands have a gap of 2.94 eV, against a gap of 3.05 eV without spin–orbit coupling.", "Within 0.3 eV of their top, the valence bands have maxima at the zone-boundary point k = (0, 0.5, 0) (one valley). Here k is in the reciprocal axes of the conventional cell. Valleys with a barrier of under 15 meV between them count as one.", "The values without an axis are for grains of all orientations side by side. In so low a symmetry the axes are the conductivity's principal ones, which are found anew at each doping and temperature. It can conduct under 5% as well along the third as it does at best, so the coefficient there is of little use.", "The remaining notes are on the crystal's structure and ground state.", "The crystal lies 8 meV per atom above another structure of this formula, a measured one (COD 1532718) in space group Pnna.", "Without spin–orbit coupling, a wide gap in r²SCAN of an oxide of Bi is typically within about 10% of the measured edge of absorption."], "on_the_method": {"known_error": "In our only tests with gaps over 1 eV in r²SCAN, on three oxides and TiCoSb, whose gaps reach 2.2 eV, it fell short of all 14 measured coefficients, typically by a third."}}, "run_times": {"this_property": ["r²SCAN+SOC single point with band energies, 3 runs (24 atoms, 30 k-points): from 73 s (bands at 61 k-points) to 80 s (bands at 120 k-points) on 16 vCPUs (AMD EPYC), summing to 3.8 min.", "BoltzTraP2, band interpolation and Boltzmann transport (24 atoms, 17 bands, 269 irreducible k-points): 5 s on 4 vCPUs (Intel Xeon).", "BoltzTraP2, band interpolation and search for valleys (24 atoms, 17 bands, 269 irreducible k-points): 2 s on 4 vCPUs (Intel Xeon).", "Together these used 61 vCPU-minutes."]}}